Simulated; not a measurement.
{"formula": "MnRh5Zn4", "space_group": "P4/mmm", "property": "magnetic ground state among collinear orders", "method": {"name": "r²SCAN", "program": "dft", "known_error": "On metals of V to Ni other than oxides and halides in our tests, it told rightly whether a magnet has a net moment or is an antiferromagnet in 82 of 96, made strong magnets' net moments 14% too large on average, and gave moments to 13 of 22 that have no magnetic order. Its competing phases and elements may have used any of our builds. Put on one zero, their energies agreed within 0.13 meV per atom in nine of ten, but about one magnetic run in fifty ended in another state."}, "notes": ["The moments are spins alone, and a site's is that within a sphere whose radius is about 0.4 of its atom's shortest bond.", "A label such as Rh2 counts that element's sites, in the structure's order.", "Plain r²SCAN's moments in the antiferromagnetic metals that we tested were about right where the measured ones are large, but 1 to 2 μB too high where those are about 2 μB or less. Plain r²SCAN also gives moments, small or large, to many metals that have no magnetic order."], "caution": "Some of these results are doubtful; see the notes after them.", "values": {"magnetic_order": "antiferromagnetic", "kind_of_order_is_decided_in_this_method": true, "net_moment_μB_per_formula_unit": 0.0, "site_moments_μB": {"Mn": [3.73, -3.73], "Rh2": [0.13, -0.13]}, "list_of_orders": [{"order": "the ground state's order (spins opposed in half of the Mn–Mn pairs at 3.00 Å, half at 4.24 Å and none at 14.89 Å)", "energy_meV_per_magnetic_atom": -92}, {"order": "spins opposed in all of the Mn–Mn pairs at 3.00 Å, none at 4.24 Å and all at 14.89 Å", "energy_meV_per_magnetic_atom": -9.6}, {"order": "spins opposed in all of the Mn–Mn pairs at 3.00 Å, none at 4.24 Å and none at 14.89 Å", "energy_meV_per_magnetic_atom": -2.4}, {"order": "parallel spins", "energy_meV_per_magnetic_atom": 0}]}, "structure": {"cell": {"a": 2.992, "c": 14.961}, "sites": [["Mn", "1a", 0, 0, 0], ["Rh", "1d", 0.5, 0.5, 0.5], ["Rh", "2h", 0.5, 0.5, 0.1015], ["Rh", "2h", 0.5, 0.5, 0.3008], ["Zn", "2g", 0, 0, 0.2025], ["Zn", "2g", 0, 0, 0.4008]], "relaxed_in": "r²SCAN", "starting_structure": "a calculated one from the Alexandria database"}, "ground_state": {"method": "r²SCAN", "program": "dft", "energy_above_hull_meV_per_atom": 6}, "notes_on_the_results": {"notes": ["By their coarse meshes of k-points, the list's energies can be several meV off.", "Spins are opposed in half of the Mn–Mn pairs at 2.99 Å and in half at 4.23 Å. The spins form (110) layers 2.1 Å apart, two up and two down.", "This is the lowest state found from seven collinear starts. The list's distances and energies, per Mn, are from rougher runs with fewer k-points, on the structure relaxed from parallel spins. With the two compared states relaxed and with the full k-points, this state lies 88 meV per Mn below parallel spins. The list leaves out further states, from +0.3 up."]}}